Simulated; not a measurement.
{"formula": "ZnAl4", "space_group": "R-3m", "property": "Bader charges", "method": {"name": "r²SCAN, with Bader's analysis of the density", "program": "our DFT code", "known_error": "In our tests on over 100 crystals, our DFT code's and VASP's mean charges of an element differed by 0.01 e in the median, and by about 0.3 e at most, in perchlorates, where our DFT code's match a calculation with all the electrons."}, "notes": ["Sites are numbered by element in the order of the structure's list, and are given only where an element's atoms differ by 0.05 e or more.", "A Bader charge is not an oxidation state: in a salt it's usually smaller, and in an alloy it also counts how the atoms share the space.", "Our own script averages the atoms' charges, and gives any maximum of the density on a bond between two like atoms of a non-metal or metalloid to those atoms.", "Electrons between the atoms, as in an electride, count as an atom's unless the density has a maximum there."], "structure": {"cell": {"a": 2.816, "c": 34.231}, "sites": [["Zn", "3a", 0, 0, 0], ["Al", "6c", 0, 0, 0.2006], ["Al", "6c", 0, 0, 0.3985]], "relaxed_in": "r²SCAN", "starting_structure": "a calculated one from the Alexandria database"}, "values": {"mean_charges_e": {"Zn": -0.41, "Al": 0.1}, "charges_of_unlike_sites_e": {"Al1": 0.01, "Al2": 0.19}, "mean_basin_volumes_Å3": {"Zn": 16.6, "Al": 15.4}}, "ground_state": {"method": "r²SCAN", "program": "our DFT code", "energy_above_hull_meV_per_atom": 17, "magnetic_order": "none"}, "run_times": {"this_property": ["Our DFT code, r²SCAN single point with Bader charges (5 atoms, 1,323 k-points): 8 s on 4 vCPUs (AMD EPYC)."]}}